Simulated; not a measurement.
{"material": "VGe₂ on diamond(001)", "family": "contacts to diamond", "design": {"semiconductor": "diamond", "face": "(001)", "contact": "VGe2", "termination": null}, "name": "VGe₂ on diamond(001)", "semiconductor": "diamond", "semiconductor_face": "(001)", "contact": "VGe2", "contact_structure": "CrSi₂ type", "contact_space_group": "P6_222", "spin": "none, so any magnetic order is left out", "terminating_element": null, "segregated_element": null, "method": "Periodic cells of alternating semiconductor and contact, each with two interfaces and its own orientation of the contact, which takes the strain. The learned potential PET-MAD chose each cell's endings and arrangement. Our DFT code then relaxed all but the semiconductor's middle in r²SCAN (PAW, 480 eV). A barrier joins r²SCAN's Fermi level to the bulk's HSE06 band edges through the electrostatic potential in that middle, with spin–orbit coupling in the valence edge. It and the interface energy are means of the cell's two interfaces. The interface energy is against the bulk semiconductor and the strained contact, whose strain energy is the learned potential's, at the chemical potentials given, which are in the middle of any range that is left free, and against the pure element for any added atoms. That with no reservoir has each cell at the potentials that favour it least, of those that the two crystals allow. A relaxation has settled once its forces are under 0.12 eV/Å and the next step promises under 0.03 eV, or once they are under 0.35 eV/Å and two steps have gained under 0.03 eV.", "check_against_measurements": {"summary": "This method failed its comparison with measurements on such contacts. Against published hole barriers of 38 contacts on bare or terminated diamond, it was 0.62 eV off (root mean square), and 0.31 eV too high on average. The difference between two contacts or terminations was 0.66 eV off, which ties with the 0.67 eV of predicting none. Compounds and interface energies are unchecked. That comparison came before terminated faces were made to keep their order, and a rerun of most of those cases was no better. The calculated gap is 5.30 eV, against a measured 5.47 (as quoted by Baumann and Nemanich, Journal of Applied Physics 83, 2072, 1998). So these values are this method's, and aren't known to be a real contact's.", "properties": {}}, "notes": ["with one cell, the barrier is that of the arrangement found, and another search could give a different one", "every interface is clean and at 0 K; the search lets the outer 3 to 4 Å of each crystal mix, which for a reactive metal can take up most or all of the contact, as that may be only 11 Å thick", "the search is short and can miss the lowest arrangement, and the barriers have no image lowering or band bending", "the k-mesh is shifted to leave out the zone's centre, so states at a band's very edge aren't sampled; a negative barrier means that the Fermi level lies in the band, and its size is rough", "VASP supplied the band edges' small steps from the k-mesh to the true extrema, and the spin–orbit shift"], "electron_barrier_eV": 3.95, "hole_barrier_eV": 1.35, "hse06_band_gap_eV": 5.3, "interface_energy_J_per_m2": 4.23, "interface_energy_with_no_reservoir_J_per_m2": 4.39, "values_are": "means over the cells", "cells_without_a_result": 0, "barrier_standard_error_eV": 0.14, "barrier_standard_error_is": "from the 0.14 eV by which such a contact's cells usually scatter", "chemical_potentials_against_the_elements_eV": {"C": 0.0, "V": -0.19, "Ge": -0.1}, "cells": [{"contact_face": "(10-11)", "contact_strains_percent": [5.4, -2.6], "area_angstrom2": 38.0, "formula": "C108Ge18V13", "electron_barrier_eV": 3.95, "hole_barrier_eV": 1.35, "interface_energy_J_per_m2": 4.23, "k_mesh": [6, 4, 1], "largest_force_eV_per_angstrom": 0.292, "relaxation_settled": true, "thickest_mixed_layer_angstrom": 0.0, "contact_atoms": 31, "contact_atoms_over_3.6_angstrom_from_the_semiconductors": 17, "structure_from_the_learned_potential": {"lattice_angstrom": [[-5.035, 0.0, 0.0], [-2.518, -7.553, 0.0], [3.3, 3.805, 28.67]], "species": ["Ge", "Ge", "Ge", "Ge", "V", "Ge", "V", "V", "C", "C", "C", "C", "C", "C", "C", "C", "C", "C", "C", "C", "C", "C", "C", "C", "C", "C", "C", "C", "C", "C", "C", "C", "C", "C", "C", "C", "C", "C", "C", "C", "C", "C", "C", "C", "C", "C", "C", "C", "C", "C", "C", "C", "C", "C", "C", "C", "C", "C", "C", "C", "C", "C", "C", "C", "C", "C", "C", "C", "C", "C", "C", "C", "C", "C", "C", "C", "C", "C", "C", "C", "C", "C", "C", "C", "C", "C", "C", "C", "C", "C", "C", "C", "C", "C", "C", "C", "C", "C", "C", "C", "C", "C", "C", "C", "C", "C", "C", "C", "C", "C", "C", "C", "C", "C", "C", "C", "V", "V", "V", "V", "Ge", "Ge", "Ge", "Ge", "Ge", "Ge", "V", "V", "V", "Ge", "Ge", "Ge", "Ge", "Ge", "Ge", "V", "V", "V", "Ge"], "cartesian_positions_angstrom": [[-2.981, -0.068, -11.546], [-4.475, -4.87, -11.144], [-4.356, -2.218, -11.045], [-2.876, -7.012, -10.499], [-1.676, -1.52, -9.957], [-2.03, -4.153, -9.954], [-5.066, -6.572, -9.107], [-4.767, -3.568, -8.989], [-6.271, -5.08, -8.108], [-3.82, -5.078, -8.042], [-3.742, -0.435, -7.932], [-1.25, -2.064, -7.93], [-1.264, -0.441, -7.937], [-3.747, -2.063, -7.926], [-2.522, -5.063, -7.254], [-5.047, -5.024, -7.172], [-5.022, -0.086, -7.15], [-2.508, -2.422, -7.114], [-5.021, -2.421, -7.098], [-2.512, -0.084, -7.088], [-2.518, -3.762, -6.312], [-2.514, -6.318, -6.305], [-5.038, -6.322, -6.238], [-5.048, -3.74, -6.246], [-5.034, -1.242, -6.135], [-2.508, -1.268, -6.124], [-3.773, -6.302, -5.376], [-1.266, -3.764, -5.375], [-6.304, -6.294, -5.373], [-3.773, -3.769, -5.377], [-1.257, -1.25, -5.28], [-3.772, -1.256, -5.278], [-6.3, -5.032, -4.471], [-3.774, -5.035, -4.477], [-1.263, -2.518, -4.441], [-6.296, -7.541, -4.439], [-3.775, -7.536, -4.433], [-3.773, -2.523, -4.441], [-5.036, -5.036, -3.561], [-5.036, -2.518, -3.561], [-2.518, -5.036, -3.561], [-2.518, -2.518, -3.561], [-2.518, 0.0, -3.561], [0.0, 0.0, -3.561], [-5.036, -3.777, -2.67], [-5.036, -1.259, -2.67], [-2.518, -3.777, -2.67], [-2.518, -1.259, -2.67], [-5.036, -6.294, -2.67], [-2.518, -6.294, -2.67], [-3.777, -6.294, -1.78], [-3.777, -3.777, -1.78], [-6.294, -6.294, -1.78], [-6.294, -3.777, -1.78], [-1.259, -1.259, -1.78], [-3.777, -1.259, -1.78], [-3.777, -5.036, -0.89], [-3.777, -2.518, -0.89], [-6.294, -5.036, -0.89], [-1.259, -2.518, -0.89], [-1.259, 0.0, -0.89], [-3.777, 0.0, -0.89], [-2.518, -7.553, 0.0], [-2.518, -5.036, 0.0], [-5.036, -7.553, 0.0], [-5.036, -5.036, 0.0], [-5.036, -2.518, 0.0], [-2.518, -2.518, 0.0], [-2.518, -6.294, 0.89], [-2.518, -3.777, 0.89], [-5.036, -6.294, 0.89], [-5.036, -3.777, 0.89], [-5.036, -1.259, 0.89], [-2.518, -1.259, 0.89], [-3.777, -1.259, 1.78], [-6.294, -6.294, 1.78], [-1.259, -1.259, 1.78], [-3.777, -6.294, 1.78], [-3.777, -3.777, 1.78], [-1.259, -3.777, 1.78], [-6.294, -7.553, 2.67], [-6.294, -5.036, 2.67], [-3.777, -7.553, 2.67], [-3.777, -5.036, 2.67], [-3.777, -2.518, 2.67], [-1.259, -2.518, 2.67], [-2.518, -2.518, 3.561], [-5.036, -7.553, 3.561], [-5.036, -2.518, 3.561], [-2.518, -7.553, 3.561], [-2.518, -5.036, 3.561], [-5.036, -5.036, 3.561], [-5.036, -6.297, 4.408], [-2.522, -6.304, 4.424], [-5.028, -1.259, 4.47], [-5.034, -3.78, 4.478], [-2.522, -1.248, 4.471], [-2.53, -3.772, 4.471], [-3.801, -6.272, 5.276], [-6.276, -6.321, 5.278], [-1.248, -1.222, 5.327], [-6.308, -3.794, 5.334], [-3.784, -1.246, 5.385], [-3.774, -3.771, 5.4], [-3.789, -7.495, 6.219], [-6.288, -5.099, 6.218], [-6.289, -7.511, 6.267], [-3.79, -5.071, 6.246], [-1.256, -2.508, 6.266], [-3.769, -2.491, 6.372], [-2.526, -5.422, 7.059], [-2.516, -7.17, 7.069], [-5.049, -5.188, 7.067], [-5.027, -7.422, 7.089], [-5.073, -2.465, 7.177], [-2.465, -2.49, 7.188], [-1.212, -1.111, 8.192], [-6.293, -3.857, 8.258], [-4.998, -6.264, 8.779], [-2.628, -6.254, 8.982], [-3.707, -3.916, 9.394], [-3.994, -0.638, 10.007], [-0.994, -2.654, 10.497], [-6.086, -5.251, 10.737], [-1.584, -0.023, 10.696], [-3.462, -4.659, 11.808], [-3.563, -2.214, 11.822], [-7.422, -6.802, 12.438], [-6.119, -3.928, 12.93], [-1.132, -1.397, 12.897], [-4.846, -6.075, 13.483], [-3.57, -0.704, 14.017], [-3.619, -3.226, 14.13], [-2.314, -5.374, 14.689], [-1.042, -2.483, 15.227], [-3.613, -7.49, 15.245], [-4.86, -4.641, 15.818], [-3.601, -1.736, 16.406], [-6.048, -6.771, 16.397]]}, "structure_relaxed_in_r2scan": {"lattice_angstrom": [[-5.035, 0.0, 0.0], [-2.518, -7.553, 0.0], [3.204, 3.76, 28.645]], "species": ["Ge", "Ge", "Ge", "Ge", "V", "Ge", "V", "V", "C", "C", "C", "C", "C", "C", "C", "C", "C", "C", "C", "C", "C", "C", "C", "C", "C", "C", "C", "C", "C", "C", "C", "C", "C", "C", "C", "C", "C", "C", "C", "C", "C", "C", "C", "C", "C", "C", "C", "C", "C", "C", "C", "C", "C", "C", "C", "C", "C", "C", "C", "C", "C", "C", "C", "C", "C", "C", "C", "C", "C", "C", "C", "C", "C", "C", "C", "C", "C", "C", "C", "C", "C", "C", "C", "C", "C", "C", "C", "C", "C", "C", "C", "C", "C", "C", "C", "C", "C", "C", "C", "C", "C", "C", "C", "C", "C", "C", "C", "C", "C", "C", "C", "C", "C", "C", "C", "C", "V", "V", "V", "V", "Ge", "Ge", "Ge", "Ge", "Ge", "Ge", "V", "V", "V", "Ge", "Ge", "Ge", "Ge", "Ge", "Ge", "V", "V", "V", "Ge"], "cartesian_positions_angstrom": [[-2.938, -0.115, -11.598], [-4.491, -4.88, -11.142], [-4.305, -2.233, -11.063], [-2.889, -7.015, -10.521], [-1.604, -1.526, -9.958], [-2.093, -4.148, -9.851], [-5.076, -6.555, -9.116], [-4.743, -3.531, -8.983], [-6.27, -5.102, -8.095], [-3.82, -5.101, -8.06], [-3.762, -0.43, -7.955], [-1.252, -2.054, -7.933], [-1.286, -0.432, -7.935], [-3.761, -2.059, -7.93], [-2.525, -5.072, -7.25], [-5.043, -5.029, -7.156], [-5.03, -0.083, -7.157], [-2.516, -2.427, -7.124], [-5.032, -2.405, -7.086], [-2.53, -0.092, -7.084], [-2.514, -3.765, -6.311], [-2.518, -6.322, -6.31], [-5.042, -6.321, -6.251], [-5.046, -3.746, -6.258], [-5.033, -1.237, -6.133], [-2.512, -1.268, -6.119], [-3.775, -6.3, -5.376], [-1.264, -3.771, -5.37], [-6.302, -6.309, -5.374], [-3.777, -3.774, -5.382], [-1.256, -1.249, -5.279], [-3.776, -1.258, -5.282], [-6.3, -5.042, -4.474], [-3.772, -5.036, -4.473], [-1.261, -2.52, -4.44], [-6.296, -7.548, -4.438], [-3.774, -7.539, -4.437], [-3.775, -2.528, -4.443], [-5.036, -5.036, -3.561], [-5.036, -2.518, -3.561], [-2.518, -5.036, -3.561], [-2.518, -2.518, -3.561], [-2.518, 0.0, -3.561], [0.0, 0.0, -3.561], [-5.036, -3.777, -2.67], [-5.036, -1.259, -2.67], [-2.518, -3.777, -2.67], [-2.518, -1.259, -2.67], [-5.036, -6.294, -2.67], [-2.518, -6.294, -2.67], [-3.777, -6.294, -1.78], [-3.777, -3.777, -1.78], [-6.294, -6.294, -1.78], [-6.294, -3.777, -1.78], [-1.259, -1.259, -1.78], [-3.777, -1.259, -1.78], [-3.777, -5.036, -0.89], [-3.777, -2.518, -0.89], [-6.294, -5.036, -0.89], [-1.259, -2.518, -0.89], [-1.259, 0.0, -0.89], [-3.777, 0.0, -0.89], [-2.518, -7.553, 0.0], [-2.518, -5.036, 0.0], [-5.036, -7.553, 0.0], [-5.036, -5.036, 0.0], [-5.036, -2.518, 0.0], [-2.518, -2.518, 0.0], [-2.518, -6.294, 0.89], [-2.518, -3.777, 0.89], [-5.036, -6.294, 0.89], [-5.036, -3.777, 0.89], [-5.036, -1.259, 0.89], [-2.518, -1.259, 0.89], [-3.777, -1.259, 1.78], [-6.294, -6.294, 1.78], [-1.259, -1.259, 1.78], [-3.777, -6.294, 1.78], [-3.777, -3.777, 1.78], [-1.259, -3.777, 1.78], [-6.294, -7.553, 2.67], [-6.294, -5.036, 2.67], [-3.777, -7.553, 2.67], [-3.777, -5.036, 2.67], [-3.777, -2.518, 2.67], [-1.259, -2.518, 2.67], [-2.518, -2.518, 3.561], [-5.036, -7.553, 3.561], [-5.036, -2.518, 3.561], [-2.518, -7.553, 3.561], [-2.518, -5.036, 3.561], [-5.036, -5.036, 3.561], [-5.038, -6.295, 4.406], [-2.519, -6.295, 4.417], [-5.031, -1.258, 4.47], [-5.036, -3.78, 4.482], [-2.52, -1.254, 4.475], [-2.523, -3.777, 4.474], [-3.795, -6.277, 5.263], [-6.281, -6.318, 5.265], [-1.25, -1.245, 5.34], [-6.306, -3.799, 5.351], [-3.782, -1.252, 5.402], [-3.769, -3.775, 5.411], [-3.781, -7.492, 6.196], [-6.3, -5.114, 6.207], [-6.289, -7.499, 6.251], [-3.789, -5.092, 6.245], [-1.256, -2.525, 6.256], [-3.772, -2.497, 6.388], [-2.524, -5.451, 7.059], [-2.525, -7.166, 7.056], [-5.061, -5.258, 7.05], [-5.023, -7.357, 7.068], [-5.078, -2.456, 7.187], [-2.458, -2.454, 7.193], [-1.204, -1.082, 8.221], [-6.285, -3.902, 8.23], [-4.915, -6.253, 8.817], [-2.732, -6.255, 9.009], [-3.718, -3.777, 9.317], [-4.16, -0.639, 10.095], [-1.25, -2.685, 10.481], [-6.114, -5.295, 10.73], [-1.726, -0.041, 10.783], [-3.578, -4.677, 11.725], [-3.584, -2.213, 11.862], [-7.432, -6.818, 12.415], [-6.128, -3.937, 12.892], [-1.141, -1.413, 12.908], [-4.868, -6.091, 13.486], [-3.578, -0.724, 14.034], [-3.62, -3.275, 14.128], [-2.303, -5.425, 14.638], [-1.037, -2.526, 15.216], [-3.625, -7.506, 15.224], [-4.908, -4.705, 15.825], [-3.65, -1.832, 16.431], [-6.143, -6.854, 16.422]]}}], "notes_on_the_results": {"notes": ["the search could add or remove atoms at the chemical potentials given, as if from a reservoir, and the interface energy includes what that gained; had the two crystals been their only source, with pure elements left over, the same cells would give 4.39 J/m², or less if those elements reacted in turn"]}, "run_times": ["structure search with the learned potential PET-MAD (139 atoms): 1,124 s on 16 vCPUs (AMD EPYC).", "r²SCAN relaxation in our DFT code (139 atoms): 453 s on 16 vCPUs (Intel Xeon).", "r²SCAN single point in our DFT code (139 atoms): 303 s on 16 vCPUs (AMD EPYC)."]}